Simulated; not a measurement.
{"formula": "Sr3SiO", "space_group": "Pnma", "property": "Seebeck coefficient against doping and temperature", "of": {"carriers": "electrons"}, "method": {"name": "Boltzmann equation at a constant relaxation time, on HSE06's bands with spin–orbit coupling, as our own script fitted them to its levels and r²SCAN's", "program": "The DFT code and BoltzTraP2 26.3.1", "known_error": "In our tests on 16 doped crystals with gaps under 1 eV in r²SCAN, it missed 66 measured coefficients by 20 μV/K in the median, and nine in ten by under 70. Our checks add no k-points between the lines that a note describes, so a value can occasionally be off by several times what they show, above all where many bands cross near an edge, as in a supercell."}, "notes": ["Each mass is that of one parabolic band with as many electrons and the same conductivity or Seebeck coefficient. Those are of the electrons alone, and count the undoped crystal's own among them.", "The values without an axis are for grains of all orientations side by side.", "While one sign of carrier conducts, the coefficient depends on how the relaxation time changes with energy, and not on its length. The second set of values has scattering in proportion to the density of states, which in doped crystals missed measurements by more, nearly always falling short, and sometimes had the wrong sign.", "The highest power factor is sought among the dopings of 10¹⁷ to 10²¹ per cm³ that give the coefficient the carriers' own sign, and leave the Fermi level within 0.5 eV of the gap.", "Doping only moves the Fermi level in the static crystal's bands, which is crude at 10²¹ per cm³. Phonon drag and polarons are left out, and whether the crystal can be so doped or so heated isn't calculated."], "caution": "Some of these results are doubtful; see the notes after them.", "structure": {"cell": {"a": 7.099, "b": 10.044, "c": 7.103}, "sites": [["Sr", "4c", 0.0069, 0.25, 0.0559], ["Sr", "8d", 0.2235, 0.0289, 0.7233], ["Si", "4c", 0.4811, 0.25, -0.004], ["O", "4a", 0, 0, 0]], "relaxed_in": "r²SCAN+rVV10", "starting_structure": "a measured one from the Crystallography Open Database"}, "values": {"net_doping_per_cm3": [1e+18, 1e+19, 1e+20, 1e+21], "seebeck_coefficient_microvolt_per_K": {"300 K": [-352, -182, -69, null], "600 K": [-475, -285, -128, null], "900 K": [-328, -347, -176, null]}, "seebeck_coefficient_with_scattering_by_density_of_states_microvolt_per_K": {"300 K": [-261, -97, -27, null], "600 K": [-378, -192, -62, null], "900 K": [-348, -256, -98, null]}, "seebeck_coefficient_by_axis_microvolt_per_K": {"a": {"300 K": [null, null, null, null], "600 K": [null, null, null, null], "900 K": [null, null, null, null]}, "b": {"300 K": [-330, -158, -58, null], "600 K": [-449, -260, -113, null], "900 K": [-343, -326, -160, null]}, "c": {"300 K": [null, null, null, null], "600 K": [null, null, null, null], "900 K": [null, null, null, null]}}, "conductivity_over_relaxation_time_1e18_per_ohm_m_s": {"300 K": [0.12, 1.1, 8.2, null], "600 K": [0.093, 0.9, null, null], "900 K": [null, null, null, null]}, "conductivity_over_relaxation_time_by_axis_1e18_per_ohm_m_s": {"a": {"300 K": [null, null, null, null], "600 K": [null, null, null, null], "900 K": [null, null, null, null]}, "b": {"300 K": [0.2, 1.7, 9.5, null], "600 K": [0.13, 1.2, 8.7, null], "900 K": [0.14, 0.96, 7.8, null]}, "c": {"300 K": [null, null, null, null], "600 K": [null, null, null, null], "900 K": [null, null, null, null]}}, "undoped_seebeck_coefficient_microvolt_per_K": {"600 K": null, "900 K": null}, "undoped_seebeck_coefficient_with_scattering_by_density_of_states_microvolt_per_K": {"600 K": null, "900 K": null}, "undoped_seebeck_coefficient_by_axis_microvolt_per_K": {"a": {"600 K": null, "900 K": null}, "b": {"600 K": null, "900 K": null}, "c": {"600 K": null, "900 K": null}}, "undoped_conductivity_over_relaxation_time_1e18_per_ohm_m_s": {"600 K": null, "900 K": null}, "undoped_conductivity_over_relaxation_time_by_axis_1e18_per_ohm_m_s": {"a": {"600 K": null, "900 K": null}, "b": {"600 K": null, "900 K": null}, "c": {"600 K": null, "900 K": null}}, "undoped_carriers_of_each_sign_per_cm3": {"600 K": 2.4e+16, "900 K": 5.7e+17}, "fermi_level_above_the_conduction_band_bottom_eV": {"300 K": [-0.03, 0.04, 0.17, null], "600 K": [-0.14, -0.02, 0.15, null], "900 K": [-0.26, -0.1, 0.12, null]}, "conductivity_mass_in_electron_masses": {"300 K": [0.24, 0.27, 0.35, null], "600 K": [0.3, 0.31, null, null], "900 K": [null, null, null, null]}, "seebeck_mass_in_electron_masses": {"300 K": [0.33, 0.38, 0.51, null], "600 K": [0.44, 0.45, 0.53, null], "900 K": [0.5, 0.51, 0.56, null]}, "highest_power_factor_over_relaxation_time_1e10_W_per_m_K2_s": {"300 K": 4.3, "600 K": null, "900 K": null}, "doping_at_that_power_factor_per_cm3": {"300 K": 4e+19, "600 K": null, "900 K": null}, "seebeck_coefficient_at_that_power_factor_microvolt_per_K": {"300 K": -107, "600 K": null, "900 K": null}, "gap_of_these_bands_eV": 0.71}, "ground_state": {"method": "r²SCAN+rVV10", "program": "dft", "energy_above_hull_meV_per_atom": 0, "magnetic_order": "none"}, "notes_on_the_results": {"notes": ["The bands are r²SCAN's, corrected by a fit to HSE06's own levels at 35 k-points. Near the edges the fit misses a point that is left out of it by about 3 meV, on average.", "The bands have a gap of 0.71 eV, against a gap of 0.50 eV in r²SCAN with spin–orbit coupling. HSE06 was made self-consistent on a thin k-mesh, which can widen a narrow gap by about 0.05 eV.", "Within 0.3 eV of their bottom, the conduction bands have minima at Γ (one valley) and at Γ (one valley, 0.06 eV higher).", "The sums count the calculated bands' states within 1.2 eV of the band edges, with BoltzTraP2's limit on the Fermi function's argument (fd._FD_XMAX) set to 60. For the second set, our script finds the mean squared velocity at each energy in bins of 0.005 meV, on up to eight randomly shifted k-meshes.", "BoltzTraP2 interpolated the bands from 658 k-points that symmetry leaves distinct, and misses further points near the edges by about 2 meV. The crystal's lattice planes lie up to 10.0 Å apart, so each k-point near a band edge was put on a line of 16 across the zone, at right angles to those planes. As a check, the sums were repeated with lines of half as many, and with a Fourier series that is smoother from one line to the next, each time with other random shifts. That changes the given tables of Seebeck coefficients and conductivities by 5% or less, with a coefficient's size taken as at least 86 μV/K and at most 500. Any that it changes by over 5%, or doesn't give, is null, as is an axis's coefficient wherever its conductivity is. So is any mass or power factor that rests on one, or itself changes by over 10%, or whose best doping isn't settled.", "The undoped crystal's own electrons and holes change the coefficient by 10 μV/K or more up to 10¹⁸ per cm³ at 900 K, and the second set's often at heavier doping and lower temperature too. Those values hang on the gap, and on giving electrons and holes the same relaxation time.", "The undoped values hang on the gap, and the coefficient above all on the assumption that electrons and holes have the same relaxation time. At 600 K they hold only for a perfect crystal, since a real one's defects can outnumber so few carriers. At 300 K so few carriers cross the gap that they aren't given.", "A Seebeck coefficient is also null where the Fermi level would lie over 0.5 eV beyond the gap, which wasn't calculated.", "The remaining notes are on the crystal's structure and ground state.", "In r²SCAN+rVV10, a gap as narrow as this crystal's is often half the real one, or less."]}, "run_times": {"this_property": ["r²SCAN single point, 2 runs (20 atoms): 18 s (24 k-points) and 39 s (72 k-points) on 4 vCPUs.", "r²SCAN single point with band energies (20 atoms, 54 k-points, bands at 74 k-points): 26 s on 16 vCPUs (AMD EPYC).", "r²SCAN single point with band energies (20 atoms, 54 k-points, bands at 5 k-points): 11 s on 4 vCPUs (AMD EPYC).", "r²SCAN+SOC single point with band energies, 12 runs (20 atoms, 36 k-points): from 78 s (bands at 5 k-points) to 20 min (bands at 83 k-points) on 16 vCPUs, summing to 88 min.", "Gaussian-process model of a hybrid's correction to the bands, 3 runs: 1 to 2 s each on 4 vCPUs, summing to 5 s.", "HSE06+SOC single point with band energies, 3 runs (20 atoms, 8 k-points, light settings): from 13 min (bands at 9 k-points) to 22 min (bands at 12 k-points) on 32 vCPUs, summing to 50 min.", "BoltzTraP2, band interpolation and Boltzmann transport, 3 runs (20 atoms, 17 bands): from 20 s to 31 s (both of those: 658 irreducible k-points) on 4 vCPUs (Intel Xeon), summing to 72 s.", "BoltzTraP2, band interpolation and search for valleys (20 atoms, 17 bands, 168 irreducible k-points): 5 s on 4 vCPUs (Intel Xeon).", "Together these used 51 vCPU-hours."]}}